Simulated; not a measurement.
{"formula": "Rb4CdSb2", "space_group": "R-3m", "property": "band gap", "method": {"name": "HSE06, without phonons or spin–orbit coupling, but for the values that name the coupling", "program": "dft", "known_error": "In our tests on 150 semiconductors to which it gave 1 to 4 eV, HSE06 missed the measured gap by 0.3 eV on average, and was up to about 1 eV too narrow in ionic ones."}, "notes": ["The change that spin–orbit coupling makes to the gap is from HSE06 made self-consistent with it.", "In our tests on 16 gaps under 4 eV, HSE06 with the coupling was 0.2 eV narrower than measured on average, and it can be 1 eV narrower in an ionic crystal.", "Coordinates of k are in the reciprocal axes of the conventional cell."], "values": {"band_gap_eV": 1.31, "gap_type": "indirect", "valence_top_at": "zone-boundary point k = (0.5, 0, 0.5)", "conduction_bottom_at": "Γ", "least_direct_gap_eV": 1.4, "least_direct_gap_at": "Γ", "band_gap_with_spin_orbit_eV": 1.22, "gap_type_with_spin_orbit": "direct, or nearly so", "least_direct_gap_with_spin_orbit_eV": 1.22}, "structure": {"cell": {"a": 6.248, "c": 30.25}, "sites": [["Rb", "6c", 0, 0, 0.2081], ["Rb", "6c", 0, 0, 0.3834], ["Cd", "3a", 0, 0, 0], ["Sb", "6c", 0, 0, 0.0877]], "relaxed_in": "r²SCAN+rVV10", "starting_structure": "a calculated one, made by putting other elements into a structure from the Materials Project or the Crystallography Open Database and relaxing it with the learned potential PET-OMat"}, "ground_state": {"method": "r²SCAN+rVV10", "program": "dft", "energy_above_hull_meV_per_atom": 0, "band_gap_eV": 1.02, "band_gap_with_spin_orbit_eV": 0.95, "magnetic_order": "none"}, "run_times": {"this_property": ["HSE06 single point with band energies, 2 runs (7 atoms): 16 s (16 k-points, bands at 1 k-point) and 18 s (49 k-points, bands at 3 k-points) on 16 vCPUs.", "HSE06+SOC single point with band energies (7 atoms, 16 k-points, bands at 1 k-point): 29 s on 16 vCPUs (AMD EPYC).", "Together these used 17 vCPU-minutes."]}}